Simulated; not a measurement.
{"step": "CH2CHCH* → CH2CHC* + H*", "face": "Ir(211)", "about": "Part of a network of reactions for the thermal atomic layer deposition of Ir on itself. The slab was cut from the crystal at rev-vdW-DF2's lattice (a = 3.859 Å), and is 8.5 Å thick, with its lowest 50% of atoms held. It has (111) terraces three atoms wide, between (100) steps. In rev-vdW-DF2's tests of this slab with Cl, CO and an adatom, a finer k-mesh than the energies' moved an energy of adsorption by up to 0.008 eV (0.4%), a wider cell (where the site was the same) by 0.009 eV (0.5%), and more held layers by 0.02 eV (1.2%), where the percentages are of those energies' mean size.", "method": "Plane-wave PAW DFT in our DFT code. rev-vdW-DF2 made the structures and vibrations, from starts that learned potentials proposed, and r²SCAN+rVV10, optB88-vdW and RPBE are single points on those structures. optB88-vdW is close kin to rev-vdW-DF2, so their agreement shows little, and RPBE has no dispersion, so it binds large fragments too weakly. A star marks what is adsorbed. Each fragment is alone in its cell on a clean face, where a film that grows is crowded and rough. Energies are electronic, with no zero-point energy unless they say so. The slab is Ir72, with its lowest 36 atoms held, in a cell of 1.09 nm² by 25 Å, with a dipole correction. Its k-mesh is 2×2 shifted for structures and 3×3 shifted for energies, which are extrapolated from a Gaussian smearing of 0.2 eV. Each energy had a search for lower electronic states. rev-vdW-DF2's also tested for a magnet, and the other methods have spin only where it found one. Wavenumbers are with the slab held still, so by the reduced mass the stretch of a bond to one of its atoms is too low, by up to about half where that atom is much the lighter. Reactants and products are each at their lowest found, and apart, from runs that aren't among those timed here. Atoms count as bonded within 1.22 times the sum of their covalent radii plus 0.1 Å, and hollows of different stacking aren't told apart.", "search": "The learned potential PET-MAD began 18 scans and 40 guesses with the bonds half made, and refined the lowest, which it also tried at 24 other places. Another learned potential climbed from 32 copies of the lowest tops. DFT tried 3 of the lowest paths, and a lower one may exist. Moves between sites and conformers are taken to be faster than the step. One calculator jumped between all these structures, which is the likely cause of any warning on its trajectory's energy.", "known_errors": ["Against 15 barriers of small molecules on Ru, Rh, Ir and NiAl, derived from measurements (three are those of functionals that match molecular beams, one of them RPBE), the mean absolute error was 0.41 eV (46% of the mean size) in rev-vdW-DF2, 0.50 (55%) in r²SCAN+rVV10, 0.35 (39%) in optB88-vdW and 0.16 (18%) in RPBE. On average rev-vdW-DF2 put the 7 from the gas 0.56 eV (77%) too low, the 5 splittings on the surface 0.29 eV (31%) too low and the 3 recombinations 0.28 eV (22%) too high. In rev-vdW-DF2, 29 differences between them of over 0.2 eV (0.87 on average) were 58% off, and 86% had the right sign. So rev-vdW-DF2 missed our pass mark (0.2 eV and 25%, with differences under 50% off and 85% right in sign). RPBE met it. Trends between faces are barely tested. No measured case had a halogen, a precursor or a large ligand, or was on Mo or a silicide.", "A random 162 steps were searched again on PET-MAD alone, about three times as hard and from another seed. In rev-vdW-DF2 its top was over 0.1 eV lower (about 14% of a typical barrier) in 24, and that much higher in 11. Only 10 of the lower ones were converged saddles that lead to the products, and those were at most 0.5 eV lower.", "As a test of the program alone, VASP made r²SCAN+rVV10 single points on the same structures for 1099 steps of smaller fragments without spin. Its barriers differed from our DFT code's by a mean 0.004 eV (0.6% of their mean size), and by at most 0.03."], "outcome": "The top is a saddle that was converged on DFT's forces, with a negative curvature along its mode. DFT relaxations from its two sides gave the structures before and after it. Those could stop at 0.05 eV/Å, so either may be a shelf and no true minimum.", "top_above_the_reactants_eV": {"rev-vdW-DF2": 0.87, "r²SCAN+rVV10": 0.84, "optB88-vdW": 0.98, "RPBE": 0.97, "range": "0.14 eV, 15% of their mean size (0.14 eV without RPBE)"}, "reaction_energy_eV": {"rev-vdW-DF2": -0.29, "r²SCAN+rVV10": -0.41, "optB88-vdW": -0.14, "RPBE": -0.08, "range": "0.33 eV, 143% of their mean size (0.27 eV without RPBE)", "signs": "agree"}, "rates": {"about": "By transition-state theory, at kT/h over the highest in free energy of the top and the two sides, with no tunnelling, diffusion or count of equivalent paths. Where two fragments meet, a constant is per site, and is to be multiplied by both coverages. The adsorbate's atoms vibrate harmonically on a rigid slab, with imaginary modes and those under 50 cm⁻¹ raised to that, which understates the entropy of what is loosely bound.", "°C": [200, 300, 400], "forward": {"rev-vdW-DF2_zero_point_change_to_the_top_eV": -0.15, "rev-vdW-DF2_prefactor_over_the_top_at_300_°C_per_s": "7.8e+12", "log10_rate_constant_per_s": {"rev-vdW-DF2": [5.2, 6.6, 7.6], "r²SCAN+rVV10": [5.5, 6.8, 7.8], "optB88-vdW": [4.0, 5.6, 6.8], "RPBE": [4.1, 5.7, 6.8], "range": [1.5, 1.2, 1.0], "range_without_RPBE": [1.5, 1.2, 1.0]}}, "backward": {"rev-vdW-DF2_zero_point_change_to_the_top_eV": -0.01, "rev-vdW-DF2_prefactor_over_the_top_at_300_°C_per_s": "8.0e+12", "log10_rate_constant_per_s": {"rev-vdW-DF2": [0.7, 2.8, 4.4], "r²SCAN+rVV10": [-0.4, 2.0, 3.6], "optB88-vdW": [1.0, 3.2, 4.6], "RPBE": [1.7, 3.7, 5.1], "range": [2.1, 1.7, 1.5], "range_without_RPBE": [1.4, 1.2, 1.0]}}}, "in_rev-vdW-DF2": {"apart": {"CH2CHCH*": "C to 2 Ir; C to 1 Ir (×2)", "CH2CHC*": "C to 3 Ir; C to 1 Ir (×2)", "H*": "H to 2 Ir"}, "along_the_path": {"before": {"eV_against_the_top_on_the_structures_mesh": -0.16, "parting_C1–H2_Å": 1.12, "bonded": "C to 3 Ir; C to 1 Ir (×2)"}, "top": {"eV_against_the_top_on_the_structures_mesh": 0.0, "parting_C1–H2_Å": 1.45, "bonded": "C to 3 Ir; H to 1 Ir; C to 1 Ir (×2)"}, "after": {"eV_against_the_top_on_the_structures_mesh": -0.62, "parting_C1–H2_Å": 2.6, "bonded": "C to 3 Ir; H to 1 Ir; C to 1 Ir (×2)"}}, "at_the_top": {"bonds_to_the_slab_Å": {"C1–Ir(s)": [2.04, 2.06, 2.08], "H2–Ir(s)": [1.72], "C3–Ir(s)": [2.19], "C5–Ir(s)": [2.17]}, "own_bonds_Å": {"C1–C3": 1.44, "C3–H4": 1.1, "C3–C5": 1.5, "C5–H6": 1.1, "C5–H7": 1.1}, "bader_charge_e": -0.39, "bader_charges_e": {"C1": -0.38, "H2": 0.01, "C3": -0.06, "H4": 0.06, "C5": -0.1, "H6": 0.05, "H7": 0.03}, "work_function_eV": {"clean": 5.53, "with_it": 5.07}, "d_band_centre_of_the_bonded_atoms_when_clean_eV": -2.09, "largest_move_of_a_slab_atom_Å": 0.16, "wavenumbers_cm-1": "757i 180 274 328 412 444 505 566 598 709 801 953 1017 1070 1153 1288 1387 1806 2946 3015 3026", "structure_Å": "C1 0.00 0.00 1.01; H2 -0.44 1.19 1.70; C3 0.89 -0.80 1.80; H4 1.30 -0.41 2.74; C5 0.94 -2.27 1.53; H6 -0.03 -2.77 1.66; H7 1.72 -2.77 2.12; Ir(s) -0.78 -0.80 -0.70; Ir(s) 1.84 0.09 0.03; Ir(s) -0.46 1.79 0.09; Ir(s) 1.40 -2.49 -0.58"}}, "run_times": ["a search for a fragment's poses with the learned potential PET-MAD (79 atoms): 457 s on 16 vCPUs (AMD EPYC).", "a search for a step's saddles with the learned potential PET-MAD (79 atoms): 893 s on 16 vCPUs (AMD EPYC).", "rev-vdW-DF2 search for a saddle and its ends in our DFT code, with the learned potential PET-MAD choosing the steps, 2 runs (79 atoms): 895 to 2,130 s each on 16 vCPUs (AMD EPYC, Intel Xeon).", "rev-vdW-DF2 relaxation of a slab in our DFT code (72 atoms): 37 s on 16 vCPUs (AMD EPYC).", "rev-vdW-DF2 single point on a slab in our DFT code, with a search for lower electronic states, 3 runs (72 to 79 atoms): 23 to 405 s each on 16 vCPUs (AMD EPYC).", "r²SCAN+rVV10 single point on a slab in our DFT code, with a search for lower electronic states, 2 runs (72 to 79 atoms): 120 to 285 s each on 16 vCPUs (AMD EPYC).", "optB88-vdW single point on a slab in our DFT code, with a search for lower electronic states, 2 runs (72 to 79 atoms): 48 to 196 s each on 16 vCPUs (AMD EPYC).", "RPBE single point on a slab in our DFT code, with a search for lower electronic states, 2 runs (72 to 79 atoms): 37 to 56 s each on 16 vCPUs (AMD EPYC).", "searches for saddles and their ends with a learned potential, and not DFT (79 atoms): 27 s on one shared H100.", "rev-vdW-DF2 force constants of an adsorbate by finite differences in our DFT code, 2 runs (79 atoms): 649 to 773 s each on 16 vCPUs (AMD EPYC, Intel Xeon)."]}